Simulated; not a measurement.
{"material": "amorphous Ge₀.₉Si₀.₁O₁.₇₁N₀.₁₉ on GaN", "family": "amorphous insulators on GaN and silicon carbide", "design": {"channel": "GaN", "host": "Ge", "guest": "Si", "share": 0.1, "nitrogen": 0.1}, "what": "one cell of amorphous Ge₀.₉Si₀.₁O₁.₇₁N₀.₁₉", "formula": "Ge36N8O68Si4", "method": "Quenched from the melt with the learned potential PET-MAD, which also gave the vibrations, and relaxed with its cell in r²SCAN (our DFT code). The gap with vibrations is from one snapshot, so its difference from the gap at rest is noisy. A gap is at Γ. It passes over one filled level for every 20 anions, and up to as many empty ones that are spread over fewer than ten atoms. The optical permittivity is from r²SCAN in VASP.", "check_against_measurements": {"summary": "Barriers for holes were compared with 18 photoemission values from three groups, mostly of simple oxides on GaN. A change of insulator within one group's values was 0.63 eV off, against 1.03 eV for predicting no change, but among the metal oxides alone it was hardly better than predicting no change. Barriers for electrons failed the same check (1.6 eV off, no better than no change), and oxynitrides, the interface's own dipole and the other properties are unchecked.", "properties": {"barrier for holes": {"bar": "missed, with an error in a change of 0.63 eV, where 0.5 was allowed and predicting no change gives 1.03", "least_change_taken_as_resolved": "0.65 eV"}}, "failed": {"barrier for electrons": "an error in a change of 1.63 eV, against a bar of 0.50 and 1.60 for predicting no change"}}, "known_limit": "Against 12 measured cases on GaN and SiC, ten of this method's conduction edges were within about 0.8 eV, as often high as low. MgO's was about 3 eV too low, and that of an oxide of Al and Ti 1.5 eV too high. So a change in the barrier for electrons between insulators was no better than predicting none.", "caveats": ["By our own rule, a cell is partly crystallised if its cations' strongest Bragg peak is over half a perfect crystal's. Glassy ones have 0.15 to 0.4 of it, and some lie between.", "The hybrid's gaps of these glasses can miss those of real films by about 2 eV either way. Silica's is 9.9 eV against a measured 8.9 (Afanas'ev and Stesmans, 2000), and MgO's barriers on GaN are 2.3 eV for holes and 0.1 for electrons, against a measured 1.2 and 2.8 (Supardan and colleagues, 2019)."], "quench_ps": 14.7, "partly_crystallised": false, "density_g_cm3": 3.567, "optical_permittivity_zz": 2.652, "gap_ev": {"r2scan": 3.078, "hse06": 4.166, "dielectric_dependent_pbe0": 6.164, "dielectric_dependent_pbe0_with_vibrations": 6.083}, "cations": {"Ge": {"anions_around": 4.0, "median_bond_angstrom": 1.753}, "Si": {"anions_around": 4.0, "median_bond_angstrom": 1.626}}, "largest_force_left_ev_angstrom": 0.026, "structure_from_learned_potential": {"lattice_angstrom": [[12.228, 0.0, 0.0], [0.0, 12.228, 0.0], [0.0, 0.0, 12.228]], "sites_fractional": [["O", 0.2915, 0.6051, 0.8705], ["Ge", 0.1242, 0.9053, 0.1728], ["N", 0.776, 0.9678, 0.962], ["O", 0.6039, 0.0773, 0.8436], ["Ge", 0.1772, 0.2406, 0.5393], ["O", 0.0029, 0.2949, 0.1947], ["Si", 0.886, 0.8319, 0.259], ["O", 0.6028, 0.9166, 0.5809], ["Ge", 0.473, 0.5146, 0.6014], ["O", 0.2689, 0.3482, 0.5664], ["O", 0.3027, 0.0147, 0.7947], ["Ge", 0.9776, 0.521, 0.0409], ["O", 0.5498, 0.3124, 0.1113], ["Ge", 0.2668, 0.2977, 0.0818], ["O", 0.2511, 0.8447, 0.1677], ["O", 0.4851, 0.8507, 0.176], ["Ge", 0.0743, 0.6236, 0.5681], ["Ge", 0.4716, 0.5594, 0.3494], ["N", 0.3343, 0.5449, 0.6514], ["Si", 0.1657, 0.4973, 0.1952], ["O", 0.4335, 0.4693, 0.2476], ["O", 0.7373, 0.636, 0.5169], ["O", 0.3358, 0.7883, 0.742], ["O", 0.8054, 0.1883, 0.875], ["O", 0.3708, 0.6421, 0.4089], ["Ge", 0.7401, 0.9569, 0.5888], ["O", 0.364, 0.2677, 0.983], ["O", 0.0155, 0.7468, 0.5164], ["Ge", 0.0772, 0.8329, 0.423], ["O", 0.1571, 0.2142, 0.0498], ["O", 0.691, 0.752, 0.9902], ["Ge", 0.3719, 0.8138, 0.0937], ["O", 0.4554, 0.4761, 0.9937], ["O", 0.0677, 0.9698, 0.4578], ["O", 0.6752, 0.2961, 0.4867], ["O", 0.9671, 0.379, 0.4035], ["O", 0.6792, 0.2359, 0.6885], ["Ge", 0.7576, 0.7556, 0.4439], ["Ge", 0.8137, 0.8249, 0.0005], ["N", 0.9175, 0.778, 0.9018], ["O", 0.5313, 0.0953, 0.4554], ["Ge", 0.5337, 0.8021, 0.3043], ["Ge", 0.8177, 0.0721, 0.3674], ["O", 0.5039, 0.3802, 0.6393], ["Ge", 0.8784, 0.0778, 0.9364], ["Ge", 0.0749, 0.0806, 0.3641], ["Si", 0.7266, 0.327, 0.6041], ["O", 0.8149, 0.847, 0.5377], ["O", 0.039, 0.5299, 0.1697], ["O", 0.5175, 0.2795, 0.3408], ["O", 0.1426, 0.6629, 0.688], ["Ge", 0.4654, 0.2927, 0.744], ["O", 0.7096, 0.1448, 0.3103], ["O", 0.9739, 0.5236, 0.5809], ["Ge", 0.6714, 0.2028, 0.8271], ["Ge", 0.0657, 0.318, 0.3207], ["O", 0.5575, 0.6176, 0.6543], ["O", 0.084, 0.5721, 0.9468], ["O", 0.8574, 0.7338, 0.3424], ["O", 0.7124, 0.4519, 0.6451], ["Ge", 0.4094, 0.6018, 0.952], ["Ge", 0.2804, 0.6562, 0.7359], ["O", 0.155, 0.841, 0.8597], ["Ge", 0.6884, 0.9631, 0.8378], ["Ge", 0.3369, 0.0727, 0.6688], ["N", 0.7459, 0.6509, 0.7815], ["N", 0.1445, 0.2078, 0.396], ["O", 0.6059, 0.8514, 0.8097], ["O", 0.663, 0.8322, 0.3631], ["O", 0.1693, 0.4139, 0.2983], ["O", 0.9429, 0.1376, 0.3554], ["O", 0.7778, 0.067, 0.5052], ["O", 0.9492, 0.5291, 0.7948], ["Ge", 0.6134, 0.1993, 0.4042], ["Ge", 0.4961, 0.9651, 0.4993], ["N", 0.5619, 0.3008, 0.8608], ["O", 0.452, 0.8745, 0.3971], ["O", 0.9389, 0.1476, 0.045], ["O", 0.8469, 0.9494, 0.3014], ["O", 0.7758, 0.9843, 0.7229], ["Ge", 0.2359, 0.6502, 0.3726], ["O", 0.1422, 0.4352, 0.7694], ["Ge", 0.2916, 0.8819, 0.8428], ["Ge", 0.6999, 0.5925, 0.6509], ["O", 0.0492, 0.9055, 0.0555], ["Ge", 0.0217, 0.2652, 0.0537], ["N", 0.004, 0.3845, 0.9671], ["Ge", 0.8711, 0.627, 0.8706], ["O", 0.1294, 0.03, 0.2407], ["O", 0.0273, 0.8324, 0.2738], ["O", 0.4443, 0.1645, 0.6848], ["O", 0.3354, 0.265, 0.2039], ["Ge", 0.6377, 0.7203, 0.8602], ["O", 0.8527, 0.8113, 0.1369], ["O", 0.8572, 0.313, 0.597], ["Ge", 0.0286, 0.8778, 0.9114], ["O", 0.3821, 0.6737, 0.0727], ["O", 0.2162, 0.1247, 0.6115], ["O", 0.0641, 0.2968, 0.6052], ["O", 0.3778, 0.9718, 0.5775], ["Si", 0.0544, 0.4739, 0.8604], ["O", 0.5127, 0.6572, 0.8724], ["O", 0.1566, 0.5737, 0.4624], ["Ge", 0.2631, 0.4179, 0.6937], ["O", 0.2266, 0.4373, 0.0927], ["O", 0.3654, 0.8815, 0.9671], ["Ge", 0.9672, 0.3834, 0.5461], ["O", 0.3385, 0.3427, 0.7882], ["O", 0.9872, 0.0095, 0.8673], ["O", 0.2225, 0.6105, 0.2371], ["Ge", 0.4886, 0.3382, 0.9837], ["O", 0.208, 0.7903, 0.3927], ["O", 0.5544, 0.6604, 0.2918], ["Ge", 0.4615, 0.3298, 0.2246], ["O", 0.5194, 0.4962, 0.4662], ["N", 0.8482, 0.5808, 0.0096]]}, "structure_after_r2scan": {"lattice_angstrom": [[12.457, 0.032, -0.134], [0.032, 12.142, -0.076], [-0.134, -0.076, 12.091]], "sites_fractional": [["O", 0.294, 0.6084, 0.873], ["Ge", 0.1197, 0.9018, 0.1717], ["N", 0.7801, 0.9664, 0.9635], ["O", 0.6069, 0.0774, 0.8415], ["Ge", 0.1756, 0.241, 0.5385], ["O", 0.0083, 0.2927, 0.1901], ["Si", 0.8873, 0.8266, 0.2603], ["O", 0.6073, 0.9166, 0.5835], ["Ge", 0.4708, 0.5156, 0.6032], ["O", 0.2655, 0.3496, 0.5653], ["O", 0.2983, 0.0192, 0.7969], ["Ge", 0.9783, 0.5201, 0.0388], ["O", 0.5493, 0.3114, 0.1165], ["Ge", 0.2695, 0.297, 0.0794], ["O", 0.2468, 0.8445, 0.1711], ["O", 0.4783, 0.8558, 0.1792], ["Ge", 0.076, 0.6256, 0.5671], ["Ge", 0.4675, 0.5618, 0.3496], ["N", 0.3355, 0.5466, 0.653], ["Si", 0.1675, 0.4973, 0.1943], ["O", 0.4296, 0.4684, 0.2476], ["O", 0.7297, 0.6348, 0.5127], ["O", 0.3322, 0.7926, 0.7431], ["O", 0.8029, 0.189, 0.8815], ["O", 0.3698, 0.6473, 0.4088], ["Ge", 0.7422, 0.9561, 0.5901], ["O", 0.3672, 0.2692, 0.9823], ["O", 0.0171, 0.7506, 0.5182], ["Ge", 0.0776, 0.8359, 0.4255], ["O", 0.1625, 0.2119, 0.0452], ["O", 0.695, 0.752, 0.9916], ["Ge", 0.3656, 0.8163, 0.0972], ["O", 0.4599, 0.478, 0.9946], ["O", 0.0647, 0.974, 0.4594], ["O", 0.6811, 0.2922, 0.4838], ["O", 0.9697, 0.3818, 0.3993], ["O", 0.6858, 0.2375, 0.689], ["Ge", 0.7559, 0.7541, 0.4408], ["Ge", 0.818, 0.8214, 0.998], ["N", 0.9157, 0.7756, 0.8942], ["O", 0.5322, 0.0961, 0.4617], ["Ge", 0.5327, 0.8036, 0.3051], ["Ge", 0.8156, 0.0692, 0.3674], ["O", 0.5023, 0.3801, 0.6401], ["Ge", 0.8792, 0.0761, 0.9354], ["Ge", 0.0672, 0.0822, 0.3624], ["Si", 0.7311, 0.3266, 0.6031], ["O", 0.8136, 0.8433, 0.5394], ["O", 0.0419, 0.5267, 0.169], ["O", 0.5161, 0.2767, 0.3445], ["O", 0.1448, 0.6633, 0.6893], ["Ge", 0.4639, 0.2947, 0.7455], ["O", 0.7039, 0.1353, 0.3092], ["O", 0.9767, 0.5268, 0.576], ["Ge", 0.6721, 0.204, 0.8279], ["Ge", 0.0682, 0.3215, 0.3176], ["O", 0.5564, 0.6191, 0.6553], ["O", 0.0838, 0.5729, 0.9472], ["O", 0.8553, 0.7288, 0.3421], ["O", 0.7091, 0.4517, 0.642], ["Ge", 0.4121, 0.6042, 0.9546], ["Ge", 0.281, 0.6588, 0.737], ["O", 0.1511, 0.8436, 0.8544], ["Ge", 0.6904, 0.962, 0.8393], ["Ge", 0.3365, 0.0736, 0.6709], ["N", 0.7427, 0.6458, 0.7827], ["N", 0.1395, 0.2079, 0.3943], ["O", 0.6094, 0.8497, 0.8085], ["O", 0.6631, 0.8327, 0.3591], ["O", 0.1727, 0.4142, 0.2987], ["O", 0.9365, 0.1377, 0.3535], ["O", 0.7797, 0.0657, 0.5069], ["O", 0.951, 0.527, 0.7901], ["Ge", 0.6133, 0.195, 0.4044], ["Ge", 0.4983, 0.9656, 0.5056], ["N", 0.5618, 0.3, 0.8627], ["O", 0.4549, 0.8732, 0.4022], ["O", 0.9476, 0.1453, 0.0419], ["O", 0.8476, 0.9442, 0.3043], ["O", 0.7772, 0.9845, 0.7264], ["Ge", 0.2361, 0.6543, 0.3741], ["O", 0.1445, 0.4387, 0.7668], ["Ge", 0.2847, 0.886, 0.844], ["Ge", 0.696, 0.5929, 0.6481], ["O", 0.0458, 0.8996, 0.0521], ["Ge", 0.0289, 0.2635, 0.0476], ["N", 0.0099, 0.3826, 0.9616], ["Ge", 0.8707, 0.6221, 0.868], ["O", 0.1202, 0.0286, 0.2392], ["O", 0.026, 0.8286, 0.2759], ["O", 0.4432, 0.1644, 0.6873], ["O", 0.3368, 0.2624, 0.2038], ["Ge", 0.6379, 0.718, 0.8618], ["O", 0.8592, 0.8072, 0.1352], ["O", 0.8597, 0.3186, 0.596], ["Ge", 0.025, 0.8745, 0.9048], ["O", 0.3824, 0.6754, 0.0768], ["O", 0.2182, 0.1244, 0.6091], ["O", 0.0637, 0.2966, 0.6038], ["O", 0.3827, 0.9707, 0.5829], ["Si", 0.0564, 0.4738, 0.8581], ["O", 0.5118, 0.6622, 0.8761], ["O", 0.1594, 0.5768, 0.4628], ["Ge", 0.2635, 0.4209, 0.6938], ["O", 0.2287, 0.4371, 0.0919], ["O", 0.3563, 0.8853, 0.9712], ["Ge", 0.9684, 0.3848, 0.5437], ["O", 0.3397, 0.3455, 0.7888], ["O", 0.984, 0.0079, 0.8625], ["O", 0.2215, 0.6129, 0.2368], ["Ge", 0.4906, 0.3383, 0.9864], ["O", 0.2072, 0.7948, 0.3981], ["O", 0.5496, 0.6606, 0.2922], ["Ge", 0.4601, 0.3282, 0.2271], ["O", 0.5143, 0.4963, 0.4669], ["N", 0.8516, 0.5791, 0.0077]]}, "run_times": ["r²SCAN and HSE06 on the channel's crystal in our DFT code (4 atoms): 11 s on 16 vCPUs (Intel Xeon).", "melt, quench and vibrations of the glass with PET-MAD, 6 runs (116 atoms): 1,090 to 1,237 s each on 4 vCPUs (Intel Xeon).", "r²SCAN relaxation of the glass in our DFT code, 5 runs (116 atoms): 150 to 1,879 s each on 16 vCPUs (AMD EPYC, Intel Xeon).", "levels of the glass in our DFT code, once with HSE06 and twice with dielectric-dependent PBE0, 5 runs (116 atoms): 372 to 1,579 s each on 16 vCPUs (AMD EPYC, Intel Xeon).", "r²SCAN relaxation of the glass in our DFT code, with no result: 392 s on 16 vCPUs (AMD EPYC).", "melt and quench of the insulator on the channel with PET-MAD, 10 runs (296 atoms): 644 to 1,488 s each on 16 vCPUs (AMD EPYC, Intel Xeon).", "r²SCAN relaxation of the stack in our DFT code, 10 runs (386 atoms): 300 to 1,223 s each on 16 vCPUs (AMD EPYC)."]}